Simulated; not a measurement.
{"formula": "Ca2RuH6", "space_group": "Fm-3m", "property": "infrared spectrum", "method": {"name": "r²SCAN, from the harmonic vibrations at Γ and the Born charges", "program": "dft", "known_error": "In our tests of r²SCAN on 200 measured infrared and Raman lines of 41 crystals, half of the frequencies were within 1.6% and nine in ten within 7%, soft ones worst, but no intensity was compared with a measurement."}, "notes": ["By symmetry, the optical modes are A1g + Eg + 2T2g, seen in Raman spectra alone; 3T1u, seen in infrared spectra alone; and T1g + T2u, seen in neither.", "Only a few kinds of bond are examined in naming a mode's motion, so it may also stretch others.", "The lines are at their harmonic, transverse frequencies. Stability away from Γ wasn't calculated. Intensities are areas, averaged over directions and for a mole of the formula as it's written. A relative one has the largest as 100, and is null where symmetry forbids the line. Only the main shares of the kinetic energy are given.", "The remaining notes are on the crystal's structure and ground state.", "The gap in r²SCAN is typically 20 to 30% too narrow, by our tests."], "structure": {"cell": {"a": 7.186}, "sites": [["Ca", "8c", 0.25, 0.25, 0.25], ["Ru", "4a", 0, 0, 0], ["H", "24e", 0.237, 0, 0]], "relaxed_in": "r²SCAN", "starting_structure": "a calculated one from the Materials Project"}, "values": {"infrared_active_lines": 3, "strongest_line_cm-1": 1593, "its_intensity_km_per_mol": 4115, "total_intensity_km_per_mol": 5319, "highest_polar_longitudinal_frequency_cm-1": 1647, "lines": [{"frequency_cm-1": 185, "symmetry": "T1u", "relative_intensity": 29, "raman_active": false, "kinetic_energy": "Ca 57%, Ru 42%"}, {"frequency_cm-1": 203, "symmetry": "T2g", "relative_intensity": null, "raman_active": true, "kinetic_energy": "Ca 100%"}, {"frequency_cm-1": 460, "symmetry": "T1g", "relative_intensity": null, "raman_active": false, "kinetic_energy": "H 100%", "motion": "turns RuH₆ groups"}, {"frequency_cm-1": 837, "symmetry": "T2u", "relative_intensity": null, "raman_active": false, "kinetic_energy": "H 100%", "motion": "bends RuH₆ groups"}, {"frequency_cm-1": 837, "symmetry": "T2g", "relative_intensity": null, "raman_active": true, "kinetic_energy": "H 100%", "motion": "bends RuH₆ groups"}, {"frequency_cm-1": 886, "symmetry": "T1u", "relative_intensity": 0, "raman_active": false, "kinetic_energy": "H 97%", "motion": "bends RuH₆ groups"}, {"frequency_cm-1": 1593, "symmetry": "T1u", "relative_intensity": 100, "raman_active": false, "kinetic_energy": "H 98%", "motion": "stretches Ru–H antisymmetrically"}, {"frequency_cm-1": 1821, "symmetry": "Eg", "relative_intensity": null, "raman_active": true, "kinetic_energy": "H 100%", "motion": "stretches Ru–H antisymmetrically"}, {"frequency_cm-1": 1859, "symmetry": "A1g", "relative_intensity": null, "raman_active": true, "kinetic_energy": "H 100%", "motion": "stretches Ru–H symmetrically"}]}, "ground_state": {"method": "r²SCAN", "program": "dft", "energy_above_hull_meV_per_atom": 0, "magnetic_order": "none"}, "notes_on_the_results": {"notes": ["The Born charges, as means over directions and each element's atoms, are 2.22 for Ca, −2.44 for Ru and −0.33 for H. A line's dipole needn't follow from the mean Born charges, since their principal values run from −0.87 to −0.06 for H. A flat surface's strongest phonon polariton, at which the permittivity is −1, lies at 1637 cm⁻¹."]}, "run_times": {"this_property": ["r²SCAN DFPT Γ-point phonons, permittivity and Born charges with their ground state (9 atoms, 6×6×6 k-mesh, further k-points of its own for the field's response): 12 s on 16 vCPUs (Intel Xeon)."]}}